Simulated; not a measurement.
{"reaction": "InCl2(OSiMe3) → InCl2 + OSiMe3", "what": "Loss of OSiMe3 from dichloro(trimethylsiloxo)indium as a radical, in the gas", "ligands": {"OSiMe3": "trimethylsiloxo"}, "about": "Each species is calculated as one uncharged molecule in vacuum, in its lowest form found, whatever its form in a real solid, liquid or vapour. Molecules are chosen to fill series, and some have never been made.", "series": ["Loss of OSiMe3 from MCl2(OSiMe3) as a radical, in the gas", "Loss of X from InCl2X as a radical, in the gas", "Loss of OSiMe3 from In(OSiMe3)Z2 as a radical, in the gas"], "method": {"program": "The DFT code, in Gaussian basis sets, with all electrons and scalar relativity (X2C).", "structures": "Shapes, conformers and spins were searched with the learned potential OrbMol-v2. The lowest few of each spin were then relaxed in PBE0-D3(BJ), which also gave the harmonic vibrations. That used x2c-TZVPPall on C and H, and the energies' basis on other atoms.", "energies": "Single points on those structures, each with a search for lower electronic states, in x2c-TZVPPall (quadruple zeta from K on) with added diffuse functions, and with no counterpoise correction. Open shells are unrestricted, and so is a singlet where that lowers it. Each species has the spin that is lowest in ωB97M-V, which is the main method. ωB97M(2) is a double hybrid.", "CCSD(T)": "On restricted Hartree–Fock orbitals, in x2c-TZVPPall, plus MP2's change on going to x2c-QZVPPall with added diffuse functions. Hf to Hg instead have cc-pwCVTZ-PP and cc-pwCVQZ-PP, with core potentials. The valence is correlated, with any shells just under it, and the rest is frozen. It isn't extrapolated to a complete basis.", "thermal_terms": "An ideal gas at 1 bar, of rigid rotors with PBE0-D3(BJ)'s unscaled harmonic vibrations. The entropy of modes under about 100 cm⁻¹ is damped by Grimme's formula. Only one conformer counts, so entropies and free energies of floppy molecules are rough. All the methods share these terms, and the spin–orbit shift.", "charges_and_bond_orders": "Intrinsic charges and spin populations come from the DFT code's own form of intrinsic atomic orbitals, and bond orders are Wiberg–Mayer indices in similar orbitals.", "spin_orbit_coupling": "Its shift is that of self-consistent two-component PBE0, in a triple-zeta basis with spin–orbit core potentials on heavy atoms. A light degenerate radical has its first-order lowering instead, and a free F, Cl or Br atom has its hydride's shift plus that lowering (an atom's from the DFT code's built-in PBE atom)."}, "check_against_measurements": "This reaction counts as unchecked, as the check had too few cases like it. On 36 measured main-group bond enthalpies (nearly all to H, halogens or alkyls, and none of them to Ga or In), ωB97M-V is off by a mean of 10 kJ/mol (3.1%), and passes the marks that were set beforehand.", "check_of_the_search": "Of 139 random reactions that were searched again, with 2.5 times the effort and other random starts, 0 of 263 species and 2 of 32 saddles came out over 4 kJ/mol lower. The largest fall in a barrier was 41 kJ/mol (13%). The reaction enthalpies moved by a mean of 0.1 kJ/mol (0.04%). That leaves out 1 whose repeat hadn't ended.", "products_less_reactants": {"enthalpy_at_298_K_kJ_per_mol": {"ωB97M-V": 359.7, "PBE0-D3(BJ)": 340.4, "r²SCAN-D4": 335.5, "ωB97M(2)": 369.1, "CCSD(T)": 369.7}, "agreement": "The 5 values agree on its sign. They span 34 kJ/mol, or 10% of ωB97M-V's.", "its_parts_kJ_per_mol": {"ωB97M-V electronic energy": 367.7, "spin–orbit shift": -0.7, "PBE0-D3(BJ) zero-point energy": -7.6, "heating to 298 K": 0.3}, "PBE0-D3(BJ)_entropy_at_298_K_J_per_mol_K": 183, "ωB97M-V_Gibbs_energy_at_1_bar_kJ_per_mol": {"298 K": 305, "500 K": 265, "700 K": 225}, "D3(BJ)_dispersion's_part_of_PBE0's_value_kJ_per_mol": 12.6}, "the_broken_bond_in_PBE0-D3(BJ)": {"ligand": "OSiMe3", "distances_Å": {"In–O": 1.945}, "bond_order": 0.8, "relaxed_force_constant_N_per_m": 336, "ligand's_intrinsic_charge_e": -0.44, "ligand's_Bader_charge_e": -0.6, "electronic_energy_to_part_the_unrelaxed_fragments_kJ_per_mol": 353, "their_relaxation_afterwards_kJ_per_mol": {"the rest": -3, "the ligand": -3}}, "ceilings_on_the_rate": {"method": "A rough ceiling, as no path was searched: the equilibrium constant, times the rate at which the two products would rejoin if every collision of hard spheres 5 Å across did so, and at most kT/h. A barrier to rejoining, a change of spin or the need to line up makes the real rate lower, perhaps by powers of ten. It's the forward rate alone, in the high-pressure limit, so a small molecule at a reactor's pressure can be far slower, and a surface far faster. The rates aren't checked against measurements, and an error of 10 kJ/mol changes one 8-fold at 300 °C. The methods share their entropies, whose error can be tenfold too, and isn't in the spread.", "200 °C": {"log10_of_the_rate_per_s": {"ωB97M-V": -20.1, "PBE0-D3(BJ)": -18.0, "r²SCAN-D4": -17.5, "ωB97M(2)": -21.2, "CCSD(T)": -21.2}, "spread_across_methods_in_powers_of_ten": 3.8, "in_ωB97M-V": {"set_by": "the products' parting", "ΔH_kJ_per_mol": 358, "log10_of_the_prefactor_of_exp(−ΔH/RT)_per_s": 19.4}}, "300 °C": {"log10_of_the_rate_per_s": {"ωB97M-V": -13.2, "PBE0-D3(BJ)": -11.4, "r²SCAN-D4": -10.9, "ωB97M(2)": -14.0, "CCSD(T)": -14.1}, "spread_across_methods_in_powers_of_ten": 3.1, "in_ωB97M-V": {"set_by": "the products' parting", "ΔH_kJ_per_mol": 357, "log10_of_the_prefactor_of_exp(−ΔH/RT)_per_s": 19.3}}, "400 °C": {"log10_of_the_rate_per_s": {"ωB97M-V": -8.2, "PBE0-D3(BJ)": -6.7, "r²SCAN-D4": -6.4, "ωB97M(2)": -9.0, "CCSD(T)": -9.0}, "spread_across_methods_in_powers_of_ten": 2.7, "in_ωB97M-V": {"set_by": "the products' parting", "ΔH_kJ_per_mol": 355, "log10_of_the_prefactor_of_exp(−ΔH/RT)_per_s": 19.3}}}, "species": [{"species": "InCl2(OSiMe3)", "name": "dichloro(trimethylsiloxo)indium", "formula": "C3H9Cl2InOSi", "spin": "singlet", "starts_relaxed": {"by the learned potential": 32, "by DFT, until clearly higher": 2}, "in_PBE0-D3(BJ)": {"bonds_to_the_centre": [{"ligand": "Cl", "count": 1, "distances_Å": {"In–Cl": 2.309}, "bond_order": 0.9, "relaxed_force_constant_N_per_m": 215, "ligand's_intrinsic_charge_e": -0.37}, {"ligand": "Cl", "count": 1, "distances_Å": {"In–Cl": 2.294}, "bond_order": 0.95, "relaxed_force_constant_N_per_m": 231, "ligand's_intrinsic_charge_e": -0.34}, {"ligand": "OSiMe3", "count": 1, "distances_Å": {"In–O": 1.945}, "bond_order": 0.8, "relaxed_force_constant_N_per_m": 336, "ligand's_intrinsic_charge_e": -0.44}], "angles_degrees": {"Cl–In–Cl": [120], "Cl–In–O": [120]}, "centre's_charge_e": {"intrinsic": 1.15, "Bader": 1.72}, "dipole_moment_D": 1.59, "highest_filled_level_eV": -8.19, "orbital_gap_eV": 5.67, "zero_point_energy_kJ_per_mol": 307.5, "entropy_at_298_K_J_per_mol_K": 496, "strongest_harmonic_infrared_bands_[cm⁻¹,km/mol]": [[390, 75], [761, 47], [859, 192], [937, 596], [1275, 123]], "atoms_Å": "In 0.000 0.000 0.000; Cl 0.388 -0.076 2.275; Cl -2.121 0.391 -0.780; C 3.257 -2.145 0.014; Si 3.078 -0.560 -0.961; C 3.894 -0.713 -2.629; C 3.808 0.860 0.011; O 1.472 -0.266 -1.244; H 2.812 -2.988 -0.519; H 4.309 -2.380 0.191; H 2.772 -2.064 0.991; H 3.456 -1.531 -3.204; H 3.775 0.206 -3.207; H 4.964 -0.909 -2.523; H 3.688 1.805 -0.524; H 3.327 0.957 0.988; H 4.876 0.709 0.185"}}, {"species": "InCl2", "name": "indium dichloride", "formula": "Cl2In", "spin": "doublet", "⟨S²⟩_in_ωB97M-V": 0.755, "starts_relaxed": {"by the learned potential": 8, "by DFT, until clearly higher": 3}, "in_PBE0-D3(BJ)": {"bonds_to_the_centre": [{"ligand": "Cl", "count": 2, "distances_Å": {"In–Cl": 2.352}, "bond_order": 0.95, "relaxed_force_constant_N_per_m": 178, "ligand's_intrinsic_charge_e": -0.36}], "angles_degrees": {"Cl–In–Cl": [119]}, "centre's_charge_e": {"intrinsic": 0.72, "Bader": 1.12}, "centre's_intrinsic_spin_population": 0.67, "dipole_moment_D": 2.57, "highest_filled_level_eV": -7.11, "orbital_gap_eV": 2.65, "zero_point_energy_kJ_per_mol": 4.5, "entropy_at_298_K_J_per_mol_K": 312, "strongest_harmonic_infrared_bands_[cm⁻¹,km/mol]": [[320, 19], [349, 82]], "atoms_Å": "In 0.000 0.000 0.000; Cl -2.211 -0.617 0.513; Cl 1.285 -1.389 -1.397"}}, {"species": "OSiMe3", "name": "trimethylsiloxyl radical", "formula": "C3H9OSi", "smiles": "C[Si](C)(C)[O]", "spin": "doublet", "⟨S²⟩_in_ωB97M-V": 0.754}], "run_times": ["search over shapes, conformers and spins, with the learned potential OrbMol-v2, 3 runs (3 to 17 atoms): 12 to 75 s each on 4 vCPUs (AMD EPYC).", "PBE0-D3(BJ) relaxations and vibrations, in the DFT code (17 atoms): 264 s on 8 vCPUs (AMD EPYC).", "single points in four functionals, with PBE0's charges and bond orders, in the DFT code (17 atoms): 184 s on 8 vCPUs (AMD EPYC).", "PBE0-D3(BJ) relaxations and vibrations, in the DFT code, 2 runs (3 to 14 atoms): 65 to 102 s each on 4 vCPUs (AMD EPYC).", "single points in four functionals, with PBE0's charges and bond orders, in the DFT code, 2 runs (3 to 14 atoms): 43 to 90 s each on 4 vCPUs (AMD EPYC).", "PBE0 single points without and with spin–orbit coupling, in the DFT code (17 atoms): 14 s on 8 vCPUs (AMD EPYC).", "CCSD(T) in a triple-zeta basis, and MP2 in a quadruple-zeta one, in the DFT code (17 atoms): 285 s on 32 vCPUs (AMD EPYC).", "PBE0 single points without and with spin–orbit coupling, in the DFT code, 2 runs (3 to 14 atoms): 23 to 49 s each on 4 vCPUs (AMD EPYC).", "CCSD(T) in a triple-zeta basis, and MP2 in a quadruple-zeta one, in the DFT code (3 atoms): 14 s on 8 vCPUs (AMD EPYC).", "CCSD(T) in a triple-zeta basis, and MP2 in a quadruple-zeta one, in the DFT code (14 atoms): 172 s on 16 vCPUs (AMD EPYC).", "PBE0-D3(BJ) single points of the two unrelaxed fragments, in the DFT code (14 atoms): 19 s on 4 vCPUs (AMD EPYC)."]}